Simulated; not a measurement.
{"formula": "NH4AuWSe4", "space_group": "I-4", "property": "effective masses", "method": {"name": "r²SCAN+rVV10 without spin–orbit coupling or phonons, as the bare bands' conductivity masses, averaged over each edge's carriers at 300 K", "program": "The DFT code and BoltzTraP2 26.3.1", "known_error": "In our tests against HSE06 with spin–orbit coupling, r²SCAN's mean masses were 8% off for the electrons of 12 semiconductors and 13% off for the holes of nine, which were mostly too light."}, "notes": ["A carrier's mass is the harmonic mean over directions.", "The distance to the next band is the least at one k-point, among the states within 0.1 eV of the edge.", "Spin–orbit coupling on its heavy atoms can change the masses markedly.", "Coordinates of k are in the reciprocal axes of the conventional cell.", "The remaining notes are on the crystal's structure and ground state.", "The gap in r²SCAN+rVV10 is typically 20 to 30% too narrow, by our tests."], "structure": {"cell": {"a": 8.268, "c": 5.78}, "sites": [["N", "2a", 0, 0, 0], ["H", "8g", 0.0427, 0.0931, 0.8992], ["Au", "2c", 0, 0.5, 0.25], ["W", "2d", 0, 0.5, 0.75], ["Se", "8g", 0.1229, 0.708, 0.5346]], "relaxed_in": "r²SCAN+rVV10", "starting_structure": "a calculated one from the Open Quantum Materials Database"}, "values": {"electron_mass_mₑ": 2.2, "electron_masses_by_direction_mₑ": {"in the ab plane": 1.9, "along c": 3.1}, "electron_density_of_states_mass_mₑ": 2.7, "effective_density_of_conduction_states_at_300_K_per_cm3": 1.1e+20, "conduction_bottom_at": "zone-boundary point k = (1, 0, 0)", "distance_to_the_next_conduction_band_eV": 0.27, "hole_mass_mₑ": 1.5, "hole_masses_by_direction_mₑ": {"in the ab plane": 4.2, "along c": 0.68}, "hole_density_of_states_mass_mₑ": 6.5, "effective_density_of_valence_states_at_300_K_per_cm3": 4.1e+20, "valence_top_at": "near k = (0.5, 0.25, 0.5)", "distance_to_the_next_valence_band_eV": 0.23}, "ground_state": {"method": "r²SCAN+rVV10", "program": "dft", "energy_above_hull_meV_per_atom": 45, "magnetic_order": "none"}, "run_times": {"this_property": ["r²SCAN+rVV10 single point with band energies, 2 runs (11 atoms, 45 k-points): 9 s (bands at 1 k-point) and 21 s (bands at 42 k-points) on 4 vCPUs (Intel Xeon).", "r²SCAN+rVV10 single point with band energies, 4 runs (11 atoms, 45 k-points): from 12 s (bands at 264 k-points) to 51 s (bands at 320 k-points) on 16 vCPUs (Intel Xeon), summing to 96 s.", "BoltzTraP2, band interpolation and Boltzmann transport (11 atoms, 4 bands, 506 irreducible k-points): 4 s on 4 vCPUs (Intel Xeon).", "Together these used 28 vCPU-minutes."]}}